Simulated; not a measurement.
{"material": "amorphous W₆₁Si₃₉", "nominal_atomic_percent": {"Si": 39.0, "W": 61.0}, "how_its_cells_were_made": "The learned potential PET-MAD-S 1.6 cooled 6 melts of about 100 atoms (starting temperature 2800 to 3200 K) at 30 to 35 K/ps, with its pressure corrected to DFT's, to 45% of their starting temperature, and then to 300 K in a few ps. VASP, in r²SCAN at one k-point, without spin, then relaxed each glass's atoms and volume at 0 K. So fast a quench leaves more disorder than a real glass has, and the composition may really crystallise or unmix.", "cell": "Number 4 of 6. One cell's values scatter about the glass's.", "atoms_in_the_cell": {"Si": 39, "W": 61}, "structure": {"method": "A learned potential's quench, relaxed in r²SCAN by VASP.", "cubic_cell_side_angstrom": 11.404, "positions_angstrom": {"Si": [[2.18, 7.34, 1.35], [2.41, 5.97, 5.99], [7.84, 4.21, 7.37], [11.08, 3.23, 7.74], [0.0, 5.61, 10.24], [8.99, 9.4, 4.19], [7.39, 0.19, 9.24], [0.33, 10.21, 6.95], [6.32, 6.94, 3.9], [8.21, 10.17, 6.53], [9.29, 2.86, 5.14], [1.37, 3.02, 2.87], [9.09, 1.93, 8.29], [4.43, 6.4, 10.59], [4.82, 1.92, 10.88], [6.61, 8.72, 5.49], [2.69, 4.8, 10.76], [10.82, 1.72, 1.11], [3.61, 10.11, 5.15], [5.32, 6.47, 1.76], [2.0, 9.8, 0.4], [4.46, 5.67, 7.59], [11.32, 6.61, 5.15], [5.94, 4.19, 2.89], [10.12, 6.24, 1.7], [0.44, 6.92, 7.54], [3.14, 3.46, 6.49], [3.67, 10.01, 9.84], [11.4, 1.0, 9.16], [9.0, 6.41, 8.24], [1.26, 9.73, 9.37], [2.55, 8.06, 7.91], [1.6, 5.32, 3.77], [7.66, 3.6, 0.12], [6.72, 0.21, 2.8], [3.67, 0.44, 3.27], [11.18, 9.74, 2.0], [6.66, 9.59, 1.39], [6.11, 11.05, 5.01]], "W": [[9.32, 4.16, 9.41], [11.26, 10.45, 4.38], [10.46, 4.52, 3.45], [6.85, 2.78, 9.31], [7.62, 4.62, 4.65], [8.62, 0.46, 4.46], [5.59, 3.46, 6.87], [0.36, 7.53, 2.99], [3.71, 2.87, 4.07], [5.77, 10.13, 7.46], [4.81, 0.95, 8.58], [10.61, 1.03, 6.48], [6.53, 2.22, 4.49], [3.87, 3.41, 9.05], [7.74, 5.59, 1.89], [5.16, 9.31, 3.39], [8.64, 9.75, 10.9], [6.98, 6.48, 6.57], [9.78, 8.19, 6.5], [1.02, 5.1, 1.23], [10.87, 1.63, 3.62], [6.7, 7.41, 11.28], [9.92, 5.09, 6.38], [8.58, 2.59, 2.4], [1.35, 0.46, 1.92], [2.32, 0.69, 10.25], [5.97, 9.96, 10.36], [7.65, 8.45, 8.74], [7.29, 1.04, 6.87], [10.53, 8.47, 9.15], [8.99, 6.86, 4.16], [2.38, 9.59, 2.96], [0.72, 3.08, 10.3], [1.99, 7.23, 10.18], [1.59, 8.44, 5.58], [9.64, 10.82, 8.48], [4.24, 8.51, 0.69], [9.07, 11.15, 1.89], [9.21, 1.48, 10.71], [2.83, 10.52, 7.52], [5.23, 2.05, 2.0], [11.17, 10.86, 11.13], [6.56, 5.57, 9.17], [4.16, 11.21, 0.85], [8.8, 8.31, 1.8], [6.95, 0.68, 0.32], [9.05, 6.55, 10.76], [5.3, 4.35, 0.19], [1.8, 0.64, 5.05], [10.03, 4.05, 0.57], [4.37, 7.85, 6.11], [3.51, 4.68, 2.19], [4.75, 5.19, 4.99], [1.85, 1.66, 7.65], [11.18, 8.01, 0.19], [3.48, 7.11, 3.59], [4.4, 1.06, 6.07], [2.71, 2.57, 0.74], [4.88, 7.96, 8.78], [1.6, 4.79, 8.28], [0.83, 3.43, 5.45]]}}, "density": {"method": "The volume that VASP's r²SCAN gave after the learned potential's quench.", "known_error": "Against 31 measured amorphous metals it was 3% high on average, and its root-mean-square error in a change was 9%.", "g_per_cm3": 13.8}, "resistivity": {"method": "Calculated by the Kubo–Greenwood formula, in r²SCAN without spin, by our plane-wave PAW DFT code, at 500 eV on a shifted 3×3×3 mesh. The formula's delta function is broadened to a half-width of 0.1 eV at 1/e of its height. The conductivity is averaged over the axes. The structure is VASP's relaxed one, with no thermal motion, so the temperature enters only by the Fermi function. Spin–orbit coupling, localisation beyond the cell, and a real sample's impurities, voids and surfaces are left out.", "known_error": "It narrowly missed our bar on 93 measured amorphous metals with under 40% of Mn, Fe and Co. It was about 10% low on average, and the root-mean-square error of the logarithm was 26% (32% among films), against 53% for one constant. By a split made afterwards, the 71 that are based on transition metals give 21% against 28%, with 83% of clearly different pairs in the right order, where our bar is 85%. All ten that measure over 300 µΩ cm came out at 0.4 to 0.7 of that. Only one of the 93 held nitrogen, and none was a boride or phosphide of an early transition metal.", "cautions": ["Some of these results are doubtful; see the notes after them."], "at_300_k_microohm_cm": 203.0, "at_other_broadenings_microohm_cm": {"0.05 eV": 198.0, "0.2 eV": 185.0, "0.4 eV": 175.0}, "notes_on_the_results": {"cautions": ["In this cell, the program found no broadening at which the conductivity is level at 300 K.", "The ten checked alloys that were calculated at over 200 µΩ cm came out at 0.5 to 1.4 of their measured values, and mostly too low."]}}, "density_of_states": {"method": "Our sums over the same levels, in r²SCAN without spin, by our plane-wave PAW DFT code, each broadened by exp(−x²/s²) with s = 0.15 eV, and counting both spins.", "known_error": "It wasn't checked against measurements. A measured Sommerfeld coefficient is larger than the bare one, by the electrons' coupling to vibrations and spins.", "at_the_fermi_level_per_ev_and_atom": 0.49}, "run_times": ["r²SCAN ground state and Kubo–Greenwood sums in our DFT code (100 atoms): 171 s on 16 vCPUs (AMD EPYC)."]}